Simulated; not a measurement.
{"material": "amorphous SiO₂/largely crystalline HfO₂ with an oxide layer of 50% In and 50% Th", "family": "dipole layers between amorphous silica and largely crystalline hafnia", "design": {"dopant": "Th", "codopant": "In", "share": 50}, "added_cations_1e14_per_cm2": {"In": 3.63, "Th": 3.63}, "method": "Learned potentials made this structure. NEP89 quenched the two films, and PET-MAD relaxed them, and then, with every mass set to 25 u, melted the middle of the stack at 5000 K, held it at 3200 K for 4.5 ps, cooled it to 1400 K in 9 ps and then to 100 K, and relaxed it. r²SCAN at 500 eV (PAW, Γ point, dipole correction) then relaxed it for up to 12 steps, towards 0.12 eV/Å. Atoms tagged 0 stayed where the potentials put them, and those tagged 2 moved as one body. The undoped stacks' and crystalline oxides' values were calculated beforehand in the DFT code, with the same PAW files. A threshold shift is the vacuum step of a blank, which is the same stack with a layer of HfO₂, less this stack's.", "check_against_measurements": "This method missed its check: for six elements, differences between mean shifts were 0.32 V off, where 0.25 was allowed and predicting no change gives 0.44. That supports a large change's direction, and not its size. The other quantities are unchecked. No measured shift was compared for In. No measured shift was compared for Th.", "limits": "There is no silicon channel, gate metal or fixed charge, and the layer was put at the interface by hand. The potentials have no explicit long-range electrostatics. PET-MAD's energies favour large dipoles more than r²SCAN's do, so it probably exaggerates differences between layers. The slab's free faces can set its gap. The melt's height is fixed by an assumed volume for each oxide, which the added thickness mostly repeats.", "note": "This is one small glass. Its step scatters from glass to glass by 0.6 to 1.2 V, depending on the layer, so only the mean of many is a prediction. A state's shares are as the DFT code divides it among the atoms, and another division would give other shares.", "zero_of_the_shifts": "The blank only adds HfO₂ to HfO₂, which should shift nothing, yet its vacuum step lies 0.26 ± 0.05 V from that of the stack with no layer, for an unknown cause. So the zero of these shifts is unsure by about that much, and those from the blank were mostly more negative than the measured ones. This layer's mean shift is negative from the blank and positive from the stack with no layer, so the calculation doesn't show which way it moves a threshold.", "threshold_shift_of_all_cells_V": {"mean": -0.2, "standard_error": 0.065, "cells": 126, "mean_from_the_stack_with_no_layer": 0.063}, "r2SCAN": {"vacuum_step_hafnia_less_silica_eV": -2.211, "slab_gap_eV": 3.354, "highest_filled_state_shares": {"O": 0.95, "Si": 0.02, "Hf": 0.0, "Th": 0.01, "In": 0.02}, "lowest_empty_state_shares": {"O": 0.55, "Si": 0.01, "Hf": 0.04, "Th": 0.05, "In": 0.35}, "threshold_shift_V": 1.477, "largest_force_left_eV_per_angstrom": 0.245, "dopants": {"In": {"effective_coordination_number": 4.29, "oxygen_bond_angstrom": 2.095, "share_of_its_oxygens_on_Si": 0.43, "share_of_its_oxygens_on_Hf": 0.36}, "Th": {"effective_coordination_number": 5.36, "oxygen_bond_angstrom": 2.321, "share_of_its_oxygens_on_Si": 0.47, "share_of_its_oxygens_on_Hf": 0.47}}, "Si_O_Si_bridges": 40, "oxygens_on_one_Si": 16, "O_O_bonds": 0}, "structure_from_the_learned_potentials": {"cell_angstrom": [10.5, 10.5, 30.0], "elements": "O O Si O O O O O O O Si O O O Si Si O O Si Si O O Si Si O O Si O Si Si O Si Si Si Si Si O Si Si O Si O Si O O O O O Si O O O O O O Si O O O O O O O Si O O Si O O O O O O Hf Hf Hf O O O Hf O O O O O Hf O O O Hf Hf Hf O O O Hf O O O O O Hf O O O O O O O Hf O O O O Hf O Hf O O Hf Hf O O O Hf O O O O O Hf O Hf Hf Hf Hf O Hf O O O Hf O Hf Th O O In Th O O O Th O O Th O O In O In O In O O O", "tags": "1010001011010010111101101000001110001111111110101111000010000010000101112211222121112211111212222121121221212212111112122111222222211112111222211111111111111111111111", "positions_angstrom": [[8.566, 9.003, 10.324], [10.096, 2.97, 6.424], [5.43, 1.224, 13.942], [10.276, 7.886, 8.547], [8.275, 9.634, 7.903], [0.673, 5.413, 7.665], [8.182, 4.23, 10.844], [6.567, 9.819, 5.758], [1.249, 6.43, 10.171], [9.472, 2.988, 13.683], [7.968, 6.648, 6.772], [0.658, 5.792, 15.63], [10.433, 0.871, 7.968], [6.603, 4.826, 8.765], [6.451, 7.474, 11.974], [10.237, 1.318, 6.413], [4.33, 4.331, 13.347], [1.946, 4.427, 20.186], [6.14, 9.502, 17.439], [1.44, 6.929, 11.719], [8.426, 7.992, 5.917], [3.361, 2.916, 11.364], [4.721, 3.401, 12.086], [3.906, 7.888, 8.323], [2.094, 8.457, 11.778], [9.047, 0.356, 5.789], [1.273, 0.52, 8.799], [5.052, 3.951, 6.943], [8.095, 9.594, 6.291], [8.754, 8.41, 8.855], [5.561, 4.28, 11.067], [2.709, 9.42, 10.607], [3.289, 1.89, 10.133], [2.573, 0.771, 6.259], [4.541, 2.48, 7.394], [5.128, 10.182, 6.424], [3.523, 0.362, 10.742], [10.096, 1.832, 12.779], [9.216, 6.93, 13.465], [6.122, 2.149, 15.049], [6.834, 4.953, 10.351], [6.014, 8.898, 11.423], [3.986, 5.94, 13.386], [2.568, 6.095, 12.576], [10.454, 6.692, 12.416], [2.347, 10.496, 7.695], [5.568, 2.055, 12.483], [4.578, 6.407, 8.174], [8.967, 2.974, 10.165], [7.883, 1.791, 9.917], [6.904, 6.487, 10.799], [10.057, 2.344, 11.204], [7.896, 7.128, 8.342], [5.435, 1.147, 7.106], [3.135, 2.264, 6.598], [9.962, 4.317, 7.386], [9.732, 8.107, 14.444], [4.354, 2.448, 9.0], [2.32, 7.533, 8.084], [6.473, 6.124, 6.415], [8.878, 5.3, 6.662], [1.109, 0.936, 5.578], [3.818, 8.536, 9.798], [0.96, 6.769, 8.559], [9.624, 3.639, 8.833], [4.681, 8.892, 7.309], [5.628, 5.337, 7.566], [1.826, 1.896, 9.453], [3.78, 10.468, 5.5], [1.041, 1.274, 13.208], [3.966, 6.356, 14.942], [1.292, 9.853, 9.893], [5.821, 5.882, 22.49], [7.076, 2.38, 24.071], [8.642, 4.172, 18.974], [6.274, 2.284, 20.377], [8.544, 5.884, 22.676], [5.822, 2.381, 22.489], [5.784, 0.631, 24.446], [3.376, 7.726, 19.078], [5.782, 7.637, 24.445], [4.858, 9.074, 18.457], [8.297, 0.997, 16.428], [7.608, 2.396, 18.772], [0.529, 4.133, 24.438], [9.66, 7.632, 22.964], [5.883, 4.311, 16.72], [9.881, 7.672, 20.833], [7.22, 4.211, 20.477], [3.714, 0.637, 18.521], [6.63, 2.431, 16.925], [7.078, 9.379, 24.071], [6.471, 8.654, 16.131], [3.296, 2.383, 22.685], [5.824, 9.377, 22.488], [9.658, 4.132, 22.963], [0.53, 0.632, 24.438], [7.264, 5.963, 18.59], [8.546, 9.381, 22.677], [4.73, 4.107, 20.84], [0.102, 0.673, 20.57], [4.408, 7.635, 22.976], [8.738, 7.395, 16.95], [8.225, 7.63, 24.494], [2.97, 4.132, 24.498], [7.191, 7.626, 20.51], [5.782, 4.135, 24.446], [2.536, 2.045, 19.458], [8.223, 4.132, 24.49], [1.821, 9.381, 24.071], [9.908, 4.141, 20.87], [0.528, 7.632, 24.438], [7.319, 9.33, 18.57], [10.483, 9.865, 15.973], [5.967, 5.897, 20.328], [2.433, 0.633, 17.02], [0.838, 2.588, 20.393], [0.572, 5.876, 22.482], [4.386, 5.912, 18.908], [1.822, 5.88, 24.07], [7.077, 5.882, 24.071], [1.9, 7.411, 20.377], [4.648, 7.702, 20.812], [2.862, 3.995, 17.273], [9.659, 0.633, 22.965], [3.294, 9.385, 22.685], [2.969, 0.633, 24.5], [3.294, 5.884, 22.684], [0.568, 2.38, 22.483], [8.225, 0.631, 24.493], [4.41, 0.633, 22.977], [9.004, 0.526, 12.85], [8.631, 7.649, 19.005], [0.764, 9.262, 20.337], [6.178, 9.481, 20.446], [4.41, 4.135, 22.974], [2.166, 7.389, 17.444], [3.58, 3.909, 19.045], [0.588, 2.398, 15.994], [0.571, 9.378, 22.483], [8.542, 2.381, 22.677], [1.823, 2.382, 24.07], [2.968, 7.632, 24.499], [0.603, 5.881, 20.437], [7.332, 0.124, 11.246], [5.601, 0.529, 17.263], [6.447, 10.474, 13.632], [0.246, 7.765, 16.387], [8.328, 9.897, 14.844], [5.013, 2.452, 18.662], [8.443, 4.083, 16.833], [10.192, 9.07, 18.663], [10.382, 0.918, 17.501], [5.247, 6.772, 12.802], [10.284, 2.878, 18.74], [7.048, 5.981, 16.204], [8.631, 5.692, 14.366], [7.809, 7.684, 12.932], [2.077, 1.272, 14.974], [2.507, 9.676, 19.4], [9.978, 4.09, 15.287], [7.271, 0.581, 20.781], [2.607, 5.664, 16.254], [4.731, 0.552, 20.583], [9.879, 5.912, 18.883], [3.915, 0.858, 14.255]]}, "structure_after_r2SCAN": {"cell_angstrom": [10.5, 10.5, 30.0], "elements": "O O Si O O O O O O O Si O O O Si Si O O Si Si O O Si Si O O Si O Si Si O Si Si Si Si Si O Si Si O Si O Si O O O O O Si O O O O O O Si O O O O O O O Si O O Si O O O O O O Hf Hf Hf O O O Hf O O O O O Hf O O O Hf Hf Hf O O O Hf O O O O O Hf O O O O O O O Hf O O O O Hf O Hf O O Hf Hf O O O Hf O O O O O Hf O Hf Hf Hf Hf O Hf O O O Hf O Hf Th O O In Th O O O Th O O Th O O In O In O In O O O", "tags": "1010001011010010111101101000001110001111111110101111000010000010000101112211222121112211111212222121121221212212111112122111222222211112111222211111111111111111111111", "positions_angstrom": [[8.641, 8.992, 10.333], [10.096, 2.97, 6.424], [5.693, 1.472, 13.941], [10.276, 7.886, 8.547], [8.275, 9.634, 7.903], [0.673, 5.413, 7.665], [8.18, 4.454, 10.85], [6.567, 9.819, 5.758], [1.215, 6.497, 10.204], [9.522, 3.26, 13.876], [7.968, 6.648, 6.772], [0.753, 6.327, 15.636], [10.433, 0.871, 7.968], [6.603, 4.826, 8.765], [6.374, 7.644, 11.847], [10.237, 1.318, 6.413], [4.295, 4.511, 13.33], [2.002, 4.984, 20.349], [6.257, 10.123, 17.538], [1.404, 7.062, 11.73], [8.426, 7.992, 5.917], [3.424, 2.936, 11.388], [4.734, 3.568, 12.09], [3.906, 7.888, 8.323], [2.141, 8.544, 11.805], [9.047, 0.356, 5.789], [1.273, 0.52, 8.799], [5.052, 3.951, 6.943], [8.095, 9.594, 6.291], [8.754, 8.41, 8.855], [5.512, 4.458, 11.035], [2.735, 9.461, 10.599], [3.298, 1.918, 10.149], [2.573, 0.771, 6.259], [4.541, 2.48, 7.394], [5.128, 10.182, 6.424], [3.528, 0.398, 10.764], [10.22, 2.219, 12.86], [9.16, 7.34, 13.461], [6.721, 2.094, 15.038], [6.802, 5.098, 10.33], [6.007, 9.095, 11.305], [3.949, 6.122, 13.332], [2.476, 6.183, 12.61], [10.43, 7.025, 12.477], [2.347, 10.496, 7.695], [5.733, 2.363, 12.558], [4.578, 6.407, 8.174], [9.01, 3.183, 10.253], [7.998, 1.936, 10.08], [6.797, 6.659, 10.662], [10.17, 2.781, 11.32], [7.896, 7.128, 8.342], [5.435, 1.147, 7.106], [3.135, 2.264, 6.598], [9.962, 4.317, 7.386], [9.539, 8.61, 14.404], [4.354, 2.448, 9.0], [2.32, 7.533, 8.084], [6.473, 6.124, 6.415], [8.878, 5.3, 6.662], [1.109, 0.936, 5.578], [3.815, 8.549, 9.791], [0.96, 6.769, 8.559], [9.624, 3.639, 8.833], [4.681, 8.892, 7.309], [5.628, 5.337, 7.566], [1.826, 1.894, 9.474], [3.78, 10.468, 5.5], [1.204, 1.745, 13.279], [4.02, 6.654, 14.85], [1.3, 9.858, 9.897], [5.925, 6.496, 22.585], [7.18, 2.994, 24.166], [8.735, 4.748, 19.087], [6.313, 2.912, 20.457], [8.648, 6.498, 22.771], [5.926, 2.994, 22.584], [5.888, 1.245, 24.541], [3.45, 8.333, 19.099], [5.886, 8.251, 24.54], [4.938, 9.7, 18.5], [8.706, 1.66, 16.671], [7.578, 3.077, 18.838], [0.633, 4.746, 24.532], [9.764, 8.246, 23.059], [6.096, 4.668, 16.45], [9.981, 8.259, 20.934], [7.309, 4.826, 20.601], [3.856, 1.263, 18.622], [7.008, 2.944, 16.88], [7.182, 9.993, 24.166], [6.62, 9.35, 16.197], [3.4, 2.997, 22.78], [5.928, 9.991, 22.582], [9.763, 4.746, 23.058], [0.634, 1.246, 24.533], [7.324, 6.509, 18.643], [8.65, 9.995, 22.772], [4.807, 4.74, 20.95], [0.182, 1.249, 20.736], [4.512, 8.249, 23.07], [8.866, 7.934, 17.045], [8.33, 8.244, 24.589], [3.075, 4.746, 24.592], [7.299, 8.208, 20.596], [5.887, 4.748, 24.541], [2.499, 2.598, 19.459], [8.327, 4.746, 24.584], [1.925, 9.995, 24.166], [9.974, 4.742, 20.956], [0.633, 8.246, 24.533], [7.409, 9.87, 18.67], [10.655, 10.359, 16.002], [6.059, 6.507, 20.402], [2.697, 1.214, 17.022], [0.871, 3.167, 20.482], [0.676, 6.49, 22.576], [4.47, 6.512, 18.996], [1.926, 6.494, 24.165], [7.182, 6.496, 24.166], [1.992, 7.996, 20.403], [4.744, 8.331, 20.884], [2.945, 4.64, 17.408], [9.763, 1.247, 23.06], [3.398, 9.999, 22.78], [3.074, 1.247, 24.595], [3.399, 6.498, 22.779], [0.673, 2.994, 22.578], [8.329, 1.245, 24.588], [4.514, 1.247, 23.071], [9.185, 0.875, 12.878], [8.75, 8.244, 19.077], [0.852, 9.854, 20.435], [6.266, 10.068, 20.537], [4.514, 4.748, 23.069], [2.304, 7.963, 17.457], [3.608, 4.515, 19.183], [0.902, 2.99, 16.026], [0.675, 9.991, 22.578], [8.646, 2.995, 22.772], [1.927, 2.996, 24.164], [3.072, 8.246, 24.593], [0.692, 6.479, 20.535], [7.531, 0.164, 11.271], [5.831, 1.193, 17.452], [6.573, 10.651, 13.52], [0.283, 8.284, 16.257], [8.441, 10.646, 14.961], [4.982, 3.063, 18.856], [8.622, 4.644, 16.919], [10.252, 9.691, 18.794], [10.808, 1.446, 17.56], [5.129, 6.962, 12.619], [10.295, 3.372, 18.838], [7.217, 6.491, 16.264], [8.728, 6.113, 14.477], [7.717, 7.801, 12.809], [2.328, 1.834, 14.964], [2.554, 10.29, 19.427], [10.128, 4.557, 15.325], [7.324, 1.2, 20.816], [2.695, 6.238, 16.291], [4.788, 1.13, 20.703], [9.968, 6.49, 18.986], [4.203, 1.318, 14.455]]}, "run_times": ["melt and quench of 2 cells with the learned potential PET-MAD, 64 runs (166 atoms): 2,127 to 7,478 s each on 4 vCPUs (AMD EPYC, Intel Xeon).", "r²SCAN relaxation, 128 runs (166 atoms): 109 to 1,569 s each on 16 vCPUs (AMD EPYC, Intel Xeon).", "HSE06 single point, 4 runs (166 atoms): 486 to 1,029 s each on 16 vCPUs (AMD EPYC, Intel Xeon)."]}